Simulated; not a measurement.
{"formula": "Sc3ZnIn", "space_group": "Cmcm", "property": "magnetic moments under pressure", "method": {"name": "r²SCAN, from cells of slightly less and more volume with the shape and atoms relaxed, at 0 K", "program": "dft", "known_error": "In our tests of r²SCAN on three strongly magnetic metals, the net moment's fall with pressure was within 12% of the measured one in two of them, but three times too small in YFe₂, and in 29 crystals whose d ln m/d ln V was 1 or more, another meta-GGA found no magnetic order in half, and typically differed by a factor of two in the rest."}, "notes": ["The remaining notes are on the crystal's structure and ground state.", "r²SCAN can give a metal moments that are too large, or that the real one lacks, and can choose the wrong order."], "structure": {"cell": {"a": 4.893, "b": 17.934, "c": 4.893}, "sites": [["Sc", "4c", 0, 0.0576, 0.25], ["Sc", "4c", 0, 0.2497, 0.25], ["Sc", "4c", 0, 0.4414, 0.25], ["Zn", "4c", 0, 0.6489, 0.25], ["In", "4c", 0, 0.8477, 0.25]], "relaxed_in": "r²SCAN", "starting_structure": "a calculated one from the Alexandria database"}, "values": {"log_moment_slope_with_log_volume": 0.02, "hydrostatic_bulk_modulus_GPa": 71.3}, "ground_state": {"method": "r²SCAN", "program": "dft", "energy_above_hull_meV_per_atom": 75, "magnetic_order": "ferromagnetic"}, "notes_on_the_results": {"notes": ["With 2% less and more volume (steps of 0.02 in ln V), and the shape and atoms relaxed, in the same magnetic order, the pressure changes by +1.48 and −1.37 GPa, which is a bulk modulus of 71.3 GPa. Each 1% of volume changes a by 0.33%, b by 0.33% and c by 0.33%.", "The integral of the spin density's size, which is 0.42 μB per atom, changes by −0.01% when squeezed and by +0.08% when stretched, so d ln m/d ln V is 0.02. The net moment changes by +0.001 and +0.001 μB per formula unit."]}, "run_times": {"this_property": ["r²SCAN relaxation in a fixed cell, 8 runs (10 atoms, 400 k-points, spin-polarised): from 29 s to 76 s (both of those: 2 steps) on 16 vCPUs (Intel Xeon), summing to 6.3 min."]}}